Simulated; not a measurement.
{"formula": "C18H17N3OS", "space_group": "P-1", "property": "relaxed structure and formation energy", "method": {"name": "r²SCAN+rVV10", "program": "dft", "known_error": "On molecular and organic crystals with hydrogen in our tests, none with a Hubbard U, it put 14 formation energies 0.1 eV per atom below their measured enthalpies, and made volumes 5% too small, on average. Its competing phases and elements may have used any of our builds. Put on one zero, their energies agreed within 0.13 meV per atom in nine of ten, but about one magnetic run in fifty ended in another state."}, "notes": ["The hull is built from a list of measured and predicted phases of these elements, in the same method. Most of those were relaxed by a learned potential and then loosely by DFT, which in a few left the potential's cell as it was.", "The formation energy leaves out zero-point energy, which matters with so much hydrogen, and in our tests those of compounds rich in N–H bonds lay 0.06 to 0.19 eV per atom below their measured enthalpies.", "The cohesive energy is relative to free atoms, and not to free molecules.", "An organic compound can lie far above the hull and still keep, since its bonds change only over high barriers.", "The groups are judged by their atoms' distances, and leave out bonds to metals.", "A label such as C1 counts that element's sites, in the structure's order.", "The formation energy is relative to graphite, H₂ molecules, O₂ molecules, N₂ molecules and orthorhombic S₈.", "Our list of phases has no other structure of this formula, so none was compared.", "In a crystal of molecules, the gap in r²SCAN+rVV10 was typically 35 to 45% narrower than by G₀W₀ in our tests."], "structure": {"cell": {"a": 8.387, "b": 8.935, "c": 10.614, "alpha": 85.19, "beta": 71.49, "gamma": 79.34}, "sites": [["C", "2i", 0.0064, 0.2853, 0.0272], ["C", "2i", 0.0872, 0.2357, 0.1345], ["C", "2i", 0.0914, 0.0878, 0.1876], ["C", "2i", 0.1464, 0.8916, 0.3555], ["C", "2i", 0.1562, 0.0431, 0.2937], ["C", "2i", 0.1558, 0.3387, 0.186], ["C", "2i", 0.1667, 0.6597, 0.48], ["C", "2i", 0.226, 0.1476, 0.3424], ["C", "2i", 0.2269, 0.2941, 0.2878], ["C", "2i", 0.3134, 0.5321, 0.6283], ["C", "2i", 0.3041, 0.255, 0.6938], ["C", "2i", 0.3123, 0.9748, 0.7465], ["C", "2i", 0.3476, 0.3939, 0.7086], ["C", "2i", 0.3513, 0.1262, 0.7659], ["C", "2i", 0.4095, 0.7139, 0.0401], ["C", "2i", 0.4394, 0.4047, 0.796], ["C", "2i", 0.4413, 0.1401, 0.8531], ["C", "2i", 0.4875, 0.278, 0.869], ["H", "2i", 0.0012, 0.8116, 0.0255], ["H", "2i", 0.0406, 0.0056, 0.1484], ["H", "2i", 0.078, 0.3614, 0.9543], ["H", "2i", 0.1237, 0.6534, 0.9302], ["H", "2i", 0.1164, 0.458, 0.5763], ["H", "2i", 0.1527, 0.4548, 0.1462], ["H", "2i", 0.2182, 0.9872, 0.6939], ["H", "2i", 0.2762, 0.1155, 0.4251], ["H", "2i", 0.2349, 0.2439, 0.6255], ["H", "2i", 0.2814, 0.3741, 0.3263], ["H", "2i", 0.2916, 0.7969, 0.0676], ["H", "2i", 0.264, 0.915, 0.8413], ["H", "2i", 0.375, 0.6012, 0.0448], ["H", "2i", 0.4263, 0.9001, 0.689], ["H", "2i", 0.4745, 0.5135, 0.8041], ["H", "2i", 0.48, 0.7392, 0.9369], ["H", "2i", 0.4801, 0.0392, 0.9077], ["O", "2i", 0.3889, 0.64, 0.6193], ["N", "2i", 0.055, 0.7979, 0.3348], ["N", "2i", 0.0655, 0.6645, 0.4064], ["N", "2i", 0.1966, 0.5372, 0.5607], ["S", "2i", 0.2575, 0.8206, 0.4664]], "relaxed_in": "r²SCAN+rVV10", "before_relaxation": {"source": "a measured one from the Crystallography Open Database", "space_group": "P-1", "cell": {"a": 8.642, "b": 9.098, "c": 10.924, "alpha": 84.08, "beta": 72.59, "gamma": 79.42}, "sites": [["C", "2i", 0.0049, 0.2702, 0.0242], ["C", "2i", 0.0804, 0.2241, 0.1332], ["C", "2i", 0.0817, 0.081, 0.1908], ["C", "2i", 0.1356, 0.8879, 0.3593], ["C", "2i", 0.1446, 0.0389, 0.2954], ["C", "2i", 0.1492, 0.3243, 0.1801], ["C", "2i", 0.1603, 0.6601, 0.4812], ["C", "2i", 0.2124, 0.1416, 0.3393], ["C", "2i", 0.2168, 0.2838, 0.2802], ["C", "2i", 0.3098, 0.5313, 0.6257], ["C", "2i", 0.3154, 0.2547, 0.6831], ["C", "2i", 0.3393, 0.9757, 0.7246], ["C", "2i", 0.3487, 0.3917, 0.7021], ["C", "2i", 0.3675, 0.1258, 0.7505], ["C", "2i", 0.414, 0.7162, 0.0504], ["C", "2i", 0.4351, 0.401, 0.7896], ["C", "2i", 0.4514, 0.1392, 0.8377], ["C", "2i", 0.4873, 0.2749, 0.8589], ["H", "2i", 0.0114, 0.8173, 0.0094], ["H", "2i", 0.0394, 0.0111, 0.1591], ["H", "2i", 0.077, 0.3236, 0.9575], ["H", "2i", 0.0989, 0.6663, 0.9448], ["H", "2i", 0.143, 0.4628, 0.5692], ["H", "2i", 0.1497, 0.421, 0.1431], ["H", "2i", 0.2403, 0.9874, 0.6993], ["H", "2i", 0.2551, 0.1153, 0.4086], ["H", "2i", 0.2578, 0.2481, 0.6248], ["H", "2i", 0.2654, 0.3518, 0.3083], ["H", "2i", 0.3221, 0.7961, 0.0647], ["H", "2i", 0.329, 0.9113, 0.801], ["H", "2i", 0.3751, 0.6218, 0.0651], ["H", "2i", 0.4305, 0.9323, 0.6569], ["H", "2i", 0.4582, 0.4934, 0.8018], ["H", "2i", 0.482, 0.7249, 0.9634], ["H", "2i", 0.4849, 0.0538, 0.8838], ["O", "2i", 0.3794, 0.6378, 0.6187], ["N", "2i", 0.045, 0.7984, 0.3414], ["N", "2i", 0.0588, 0.6638, 0.4132], ["N", "2i", 0.1948, 0.5372, 0.5605], ["S", "2i", 0.2485, 0.8181, 0.4648]]}}, "values": {"formation_energy_eV_per_atom": -0.071, "energy_above_hull_meV_per_atom": 183, "cohesive_energy_eV_per_atom": 5.04, "band_gap_eV": 2.9, "gap_is_direct": false, "least_direct_gap_eV": 2.97, "density_g_per_cm3": 1.45, "volume_Å3_per_atom": 9.26, "magnetic_order": "none", "covalent_groups_of_non_metals_per_formula_unit": {"C18H17N3OS": 1}, "dimensions_of_bonding": 0, "is_polar": false, "nearest_neighbours_Å": {"H–N": 1.03, "C–H": 1.08, "C–O": 1.23, "C–N": 1.31, "C–C": 1.39, "C–S": 1.72}, "neighbours": {"C1, C12 and C15": "3 H at 1.09 to 1.10 Å and 1 C at 1.50 Å", "C2, C5, C13, C14 and C18": "3 C at 1.39 to 1.50 Å", "C3, C6, C8, C9, C11, C16 and C17": "1 H at 1.08 to 1.09 Å and 2 C at 1.39 to 1.40 Å (C–C–C 120 to 122°)", "C4": "1 N at 1.31 Å, 1 C at 1.46 Å (N–C–C 125°) and 1 S at 1.73 Å", "C7": "2 N at 1.32 and 1.37 Å (123° apart) and 1 S at 1.72 Å", "C10": "1 O at 1.23 Å, 1 N at 1.38 Å and 1 C at 1.48 Å", "H1, H2, H3, H4, H6, H7, H8, H9, H10, H11, H12, H13, H14, H15, H16 and H17": "1 C at 1.08 to 1.10 Å", "H5": "1 N at 1.03 Å, facing 1 N at 1.99 Å (N–H···N 169°)", "O": "1 C at 1.23 Å", "N1 and N2": "1 C at 1.31 to 1.32 Å and 1 N at 1.36 Å (C–N–N 112 to 113°)", "N3": "1 H at 1.03 Å and 2 C at 1.37 and 1.38 Å (C–N–C 121°)", "S": "2 C at 1.72 and 1.73 Å (87° apart)"}, "lowest_mixture_of_other_formulas": [{"formula": "C", "share_of_atoms": 0.425}, {"formula": "(NH4)2S", "space_group": "Fm-3m", "share_of_atoms": 0.275, "formation_energy_eV_per_atom": -0.377, "structure_is_from": "OQMD"}, {"formula": "NH3·H2O", "space_group": "Pbca", "share_of_atoms": 0.175, "formation_energy_eV_per_atom": -0.675}, {"formula": "CH4", "space_group": "I-43m", "share_of_atoms": 0.125, "formation_energy_eV_per_atom": -0.258, "structure_is_from": "the Materials Project"}], "energy_above_that_mixture_meV_per_atom": 183}, "measured": ["Measured at an unlisted temperature: a = 8.642 Å, b = 9.098 Å, c = 10.924 Å, α = 84.08°, β = 72.59° and γ = 79.42° (Wan et al., Acta Crystallographica E, 2007; COD 2212065). The relaxed volume is 7.9% smaller. In the measured cell, the relaxed fractional coordinates put every atom but H within 0.28 Å of its measured place, and every H within 0.60 Å. A measured place of H is often rough, above all where it was found with X-rays, which hardly see H and put it too near the atom that it is bonded to."], "notes_on_the_results": {"notes": ["DFT reaches this structure both by itself and after a learned potential has taken the relaxation's first steps. No distortion of lower symmetry was looked for, except any that an order of spins or orbitals brings, so the crystal may be unstable against one.", "Its volume ends 8% smaller than in the measured structure from which it began. The calculation leaves out thermal and zero-point expansion.", "The strongest bonds, judged by their lengths, form separate C₁₈H₁₇ON₃S groups, and the shortest contact between those is H–N at 1.99 Å. Between atoms other than H it is N–N at 3.01 Å.", "No moments survive from a start with parallel spins.", "The band gap is indirect, from the zone-boundary point k = (0, 0.5, 0.5) to the zone-boundary point k = (0, 0, 0.5). The least direct gap lies at a point near k = (0.39, 0.06, 0.59). Here k is in the reciprocal axes of the conventional cell."]}, "run_times": {"relaxation_and_ground_state": ["The learned potential PET-MAD, first guess at the structure, which DFT may not use (80 atoms): 54 s on 4 vCPUs (Intel Xeon).", "r²SCAN+rVV10 single point, 2 runs (80 atoms, 12 k-points, spin-polarised): 11 to 22 s each on 16 vCPUs.", "r²SCAN+rVV10 relaxation, 4 runs (80 atoms): from 17 s (18 k-points, 2 steps) to 1.9 min (12 k-points, 14 steps) on 16 vCPUs, summing to 4.0 min.", "r²SCAN+rVV10 single point with band energies, 3 runs (80 atoms, 18 k-points): from 18 s (bands at 15 k-points) to 54 s (bands at 70 k-points) on 16 vCPUs (Intel Xeon), summing to 94 s.", "Together these used 1.7 vCPU-hours."]}}